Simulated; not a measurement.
{"formula": "Bi6MgO8(SO4)2", "space_group": "C2", "property": "point defect", "of": {"defect": "interstitial Mg"}, "method": {"name": "r²SCAN supercell at one k-point, searched from several starting structures in PBEsol, corrected for its size, and set against HSE06's band edges", "program": "VASP 6.6.1, with our DFT code for the band edges and the permittivity, and pydefect 0.10.1 for the correction"}, "notes": ["Charges from +2 to 0 were calculated, in a supercell of 75 atoms whose images lie 11.3 Å apart. There, at one mean-value k-point, away from Γ, VASP relaxed seven defect structures with PBEsol, and then, with r²SCAN, the best at each charge that the defect held. A relaxation stops, often at its first step in the second functional, once it is predicted to gain under 4 meV more in the first or 8 meV in the second, and that gain is counted. One that runs out of steps may have up to 50 meV left. The size correction (after Kumagai and Oba) uses a static permittivity of 13 to 28 by axis.", "The remaining notes are on the crystal's structure and ground state.", "With spin–orbit coupling a gap in r²SCAN is usually too narrow, so it needn't be nearer the real one than the gap without."], "caution": "Some of these results are doubtful; see the notes after them.", "values": {"host_band_gap_eV": 4.3, "stable_charges": [2, 0], "further_charges_may_be_stable": true, "transition_levels": [{"charges": "+2/0", "above_valence_band_eV": 2.96, "below_conduction_band_eV": 1.35}], "formation_energy_with_fermi_level_at_valence_band_top_eV": {"+2": -2.29, "0": 3.62}, "formation_energy_with_fermi_level_in_mid_gap_eV": 2.01, "growth_for_these_energies": {"favours_the_defect": "most", "chemical_potentials_from_elements_at_0_K_eV": {"Mg": -3.82}, "in_equilibrium_with": ["solid Bi₁₄O₂₀(SO₄) from the Materials Project", "solid MgO from the Materials Project", "solid Bi₂O₂S from the Materials Project"]}, "opposite_growth": {"chemical_potentials_from_elements_at_0_K_eV": {"Mg": -5.58}, "in_equilibrium_with": ["O₂ gas at 1000 K and 1 bar", "solid Bi₁₄O₂₀(SO₄) from the Materials Project", "solid Bi₂O₂(SO₄) from OQMD"], "adds_to_formation_energy_eV": 1.75}}, "structure": {"cell": {"a": 15.557, "b": 5.543, "c": 11.347, "beta": 131.85}, "sites": [["Bi", "4c", 0.0221, 0, 0.6947], ["Bi", "4c", 0.1535, 0.5054, 0.6457], ["Bi", "4c", 0.1608, 0.5787, 0.9906], ["Mg", "2a", 0, 0.9898, 0], ["S", "4c", 0.142, 0.4674, 0.2733], ["O", "2b", 0, 0.2774, 0.5], ["O", "2b", 0, 0.7558, 0.5], ["O", "4c", 0.0696, 0.4965, 0.3145], ["O", "4c", 0.093, 0.9313, 0.9436], ["O", "4c", 0.1061, 0.2437, 0.1776], ["O", "4c", 0.1192, 0.6775, 0.1723], ["O", "4c", 0.1622, 0.7286, 0.8111], ["O", "4c", 0.1729, 0.2339, 0.8141], ["O", "4c", 0.2348, 0.9551, 0.5871]], "relaxed_in": "r²SCAN", "starting_structure": "a guess, made by putting other elements into another crystal's structure, and relaxing or resizing it with learned potentials"}, "ground_state": {"method": "r²SCAN", "program": "our DFT code", "energy_above_hull_meV_per_atom": 0, "magnetic_order": "none"}, "notes_on_the_results": {"notes": ["Aligned by the mean electrostatic potential, HSE06's valence-band top lies 0.55 eV below r²SCAN's, and its conduction-band bottom 0.23 eV above r²SCAN's, whose gap is 3.52 eV with the supercell's settings. These values leave out spin–orbit coupling, which narrows the ground state's gap by 0.33 eV. Unless it is said below, a deep level stays put while those edges move, so its depth changes by that edge's shift.", "The level (+2/0) takes more than one electron at once (negative U), and there the charge +1 lies 0.29 eV higher with its electron self-trapped (and its self-interaction taken out).", "At a charge of +2, it has 5 O at 1.99 to 2.32 Å, and 4 O atoms have moved 0.6 to 0.7 Å off their sites. At a charge of 0, it has 4 O at 1.96 to 2.04 Å, and one Bi atom has moved 2.0 Å away from it.", "From its element at 0 K, whatever else that would form, it costs 3.82 eV less.", "The following capture's numbers are only for information, and aren't settled, since one of its two states is never stable. At a charge of +1 the defect can capture a hole from the valence-band top, which frees 3.24 eV. The atoms then move, by 5.4 amu^½ Å in mass-weighted distance, and give 1.36 eV to phonons, so the emission peaks at 1.88 eV. Of that relaxation, 0.33 eV is the correction for the cell's size, mostly for the ions' polarisation beyond it. The motion and its forces are only those within the cell. By the forces that set off that motion, the phonons' mean energy is 47 meV, and so the Huang–Rhys factor is 29. That makes the band 0.60 eV wide at half its height in the cold, and 0.70 eV at 300 K. The two states' parabolas cross 0.65 eV up, which is the classical barrier to capture without light. Any error in HSE06's gap passes into these energies. This capture is at the level (+2/+1), 3.24 eV above the valence-band top and 1.06 eV below the conduction-band bottom. That isn't among the levels above, since the state at a charge of +1 misses being stable by 0.29 eV where it comes nearest. In that state the electron traps itself. 50% of its orbital is on one Bi, with 16% in all on two O nearby. The Bi's 5 bonds to O, of 2.13 to 2.54 Å, lengthen by between 0.03 and 0.21 Å. The Bi moves 0.24 Å relative to those neighbours.", "No run was made at a negative charge, since the search stops where PBEsol shows no level of the defect's own for more electrons, so such a state isn't ruled out.", "With the Fermi level at the valence-band top, the formation energy is 0.95 eV at a charge of +1. By these runs that charge is never stable.", "O₂ is taken as no richer than at 1000 K and 1 bar, and all else is at 0 K. With the Fermi level less than 1.14 eV above the valence-band top its energy is below zero, so it would form until it had pushed the Fermi level back.", "Only its likeliest places were calculated, so a lower one may have been missed. At a charge of 0 it has pushed one Bi so far that it may have taken that atom's site, and left that atom as the interstitial. The two may then cost less apart. Only the nearest neighbours are listed, so longer bonds may be left out. In such a compound of Bi, HSE06's gap may be too wide as well as too narrow, and the levels' depths err with it. The edges' error also passes into the formation energies of charged states, and of those with a shallow or localised carrier.", "The remaining notes are on the crystal's structure and ground state.", "Without spin–orbit coupling, a wide gap in r²SCAN of an oxide of Bi is typically within about 10% of the measured edge of absorption."], "on_the_method": {"known_error": "This sort of defect wasn't checked systematically, but donors' levels deeper than 0.1 eV were 0.4 eV from measured ones on average, and anion vacancies' 0.6 eV; formation energies were 0.5 eV off for Schottky and Frenkel pairs, nearly all in halides, and a like calculation of neutral oxygen vacancies was 0.8 eV off."}}, "run_times": {"this_property": ["Our DFT code, r²SCAN single point (25 atoms, 24 k-points): 19 s on 4 vCPUs (Intel Xeon).", "Our DFT code, HSE06 single point with band energies (25 atoms, 24 k-points, bands at 1 k-point): 2.5 min on 16 vCPUs (Intel Xeon).", "Our DFT code, r²SCAN single point with band energies (25 atoms, 72 k-points, bands at 4 k-points): 15 s on 16 vCPUs (Intel Xeon).", "Our DFT code, r²SCAN DFPT Γ-point phonons, permittivity and Born charges with their ground state (25 atoms, 24 k-points, further k-points of its own for the field's response): 2.3 min on 16 vCPUs (Intel Xeon).", "pydefect, finite-size charge corrections, 12 runs: 2 to 6 s each on 4 vCPUs (AMD EPYC), summing to 41 s.", "Its runs, timed or not, include those on the perfect crystal, and any on an element, but not those behind its hull of competing phases."]}}